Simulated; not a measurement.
{"step": "HCOOH* → COOH* + H*", "covered_by": "Me-amd*, 4 in the cell, or 2.5 a nm²", "abbreviations": {"Me-amd": "N,N'-dimethylacetamidinate, C4H9N2"}, "face": "Ir(111)", "about": "Part of a network of reactions for the thermal atomic layer deposition of Ir on itself. The slab was cut from the crystal at rev-vdW-DF2's lattice (a = 3.859 Å), and is 11.1 Å thick, with its lowest 67% of atoms held. In rev-vdW-DF2's tests of this slab with Cl, CO and an adatom, a finer k-mesh than the energies' moved an energy of adsorption by up to 0.02 eV (1.0%), a wider cell (where the site was the same) by 0.05 eV (2.3%), and more held layers by 0.06 eV (2.9%), where the percentages are of those energies' mean size.", "method": "Plane-wave PAW DFT in our DFT code. rev-vdW-DF2 made the structures and vibrations, from starts that learned potentials proposed, and r²SCAN+rVV10, optB88-vdW and RPBE are single points on those structures. optB88-vdW is close kin to rev-vdW-DF2, so their agreement shows little. RPBE has no dispersion, so it binds large fragments too weakly, to the slab and to each other. A star marks what is adsorbed. Energies are electronic, with no zero-point energy unless they say so. PET-MAD ran with D3 dispersion. The slab is Ir150, with its lowest 100 atoms held, in a cell of 1.61 nm² by 30 Å, with a dipole correction. Its k-mesh is 2×2 shifted for structures and 3×3 shifted for energies, which are extrapolated from a Gaussian smearing of 0.2 eV. Each energy had a search for lower electronic states. rev-vdW-DF2's also tested for a magnet, and the other methods have spin only where it found one. In a bond or a structure the slab's atoms are marked (s) and the layer's (l), and z is from the slab's highest atom under the layer alone. Atoms count as bonded within 1.22 times the sum of their covalent radii plus 0.1 Å, and hollows of different stacking aren't told apart. Wavenumbers are with the slab held still, so by the reduced mass the stretch of a bond to one of its atoms is too low, by up to about half where that atom is much the lighter. The layer is held still too, so the stretch of a heavy atom's bond to one of its light atoms can be several times too low. The layer's copies are spectators, and whatever the equation names is added to them. Every structure has that same count, which stay whole on the slab but are arranged anew, and its energy is taken against the layer alone, as its own search arranged it, which needn't be the lowest way. What is added can squeeze the spectators into the rest of a small cell, which can cost more than on a wide face at this coverage. Only a metal atom that is added, bare or in a complex, may bond to spectators, and not if one of its ligands is their like. Any other bond to one counts as another species, and so as another step. Whether such a layer would form, or last at a process's temperature, isn't tested here. Each reactant and product is at its lowest found, in a cell of its own with the whole layer.", "the_layer_alone_in_rev-vdW-DF2": {"copies_by_their_bonds": {"N to 1 Ir (×2)": 4}}, "search": "The learned potential PET-MAD began 18 scans and 40 guesses with the bonds half made, tried tops in 96 further arrangements of the spectators, and refined the lowest. DFT tried 3 of its lowest paths, and a lower one may exist. Moves between sites, of the spectators too, are taken to be faster than the step.", "known_errors": ["Against 15 barriers of small molecules on Ru, Rh, Ir and NiAl, derived from measurements (three are those of functionals that match molecular beams, one of them RPBE), the mean absolute error was 0.41 eV (46% of the mean size) in rev-vdW-DF2, 0.50 (55%) in r²SCAN+rVV10, 0.35 (39%) in optB88-vdW and 0.16 (18%) in RPBE. On average rev-vdW-DF2 put the 7 from the gas 0.56 eV (77%) too low, the 5 splittings on the surface 0.29 eV (31%) too low and the 3 recombinations 0.28 eV (22%) too high. In rev-vdW-DF2, 29 differences between them of over 0.2 eV (0.87 on average) were 58% off, and 86% had the right sign. So rev-vdW-DF2 missed our pass mark (0.2 eV and 25%, with differences under 50% off and 85% right in sign). RPBE met it. Trends between faces are barely tested. No measured case had a halogen, a precursor or a large ligand, or was on Mo or a silicide.", "That check is of clean faces. Among spectators only two values were checked, water's binding among O on Ru and CO's barrier to burning among O on Rh (with 0.44 of a layer, against the measured 0.5), and the mean absolute error was 0.18 eV (20% of the mean size) in rev-vdW-DF2, 0.33 (37%) in r²SCAN+rVV10, 0.18 (21%) in optB88-vdW and 0.27 (30%) in RPBE. These are too few for a pass.", "A lower arrangement may exist. A fragment that is no step's reactant has seldom had such a start.", "Of 161 random states and tops on covered faces, a search twice as long from another seed found one lower by over 0.1 eV for 29 (18%), by 1.12 eV at most, and only a higher one for 25. It found one for 1 of the 2 that had none.", "In 14 random cases with no spin in the narrower cells, VASP's r²SCAN+rVV10 gave the saddles' heights over their two ends within 0.008 eV of this program's on average (1.0% of their mean size), and 0.04 eV at worst."], "outcome": "The top is a saddle that was converged on DFT's forces, with a negative curvature along its mode. DFT relaxations from its two sides gave the structures before and after it. Those could stop at 0.05 eV/Å, so either may be a shelf and no true minimum.", "top_above_the_reactants_eV": {"covered": {"rev-vdW-DF2": 0.69, "r²SCAN+rVV10": 0.6, "optB88-vdW": 0.77, "RPBE": 0.98, "range": "0.38 eV, 50% of their mean size (0.17 eV without RPBE)"}, "clean": {"rev-vdW-DF2": 0.65, "r²SCAN+rVV10": 0.65, "optB88-vdW": 0.7, "RPBE": 0.82}}, "top_above_the_free_molecule_eV": {"covered": {"rev-vdW-DF2": -0.16, "r²SCAN+rVV10": -0.33, "optB88-vdW": -0.2, "RPBE": 0.63, "range": "0.96 eV, 291% of their mean size (0.17 eV without RPBE)", "signs": "differ, but only by RPBE's"}, "clean": {"rev-vdW-DF2": -0.09, "r²SCAN+rVV10": -0.31, "optB88-vdW": -0.05, "RPBE": 0.76}}, "top_above_the_products_eV": {"covered": {"rev-vdW-DF2": 1.2, "r²SCAN+rVV10": 1.34, "optB88-vdW": 1.21, "RPBE": 0.84, "range": "0.50 eV, 44% of their mean size (0.14 eV without RPBE)"}, "clean": {"rev-vdW-DF2": 1.35, "r²SCAN+rVV10": 1.52, "optB88-vdW": 1.34, "RPBE": 1.37}}, "reaction_energy_eV": {"covered": {"rev-vdW-DF2": -0.51, "r²SCAN+rVV10": -0.75, "optB88-vdW": -0.45, "RPBE": 0.13, "range": "0.88 eV, 191% of their mean size (0.30 eV without RPBE)", "signs": "differ, but only by RPBE's"}, "clean": {"rev-vdW-DF2": -0.7, "r²SCAN+rVV10": -0.87, "optB88-vdW": -0.64, "RPBE": -0.56}}, "rise_of_the_top_from_the_clean_face_eV": {"rev-vdW-DF2": -0.07, "r²SCAN+rVV10": -0.02, "optB88-vdW": -0.14, "RPBE": -0.13, "range": "0.12 eV, of values near zero (0.12 eV without RPBE)", "signs": "too near zero to tell"}, "rates": {"about": "By transition-state theory, at kT/h over the highest in free energy of the top and the two sides, with no tunnelling, diffusion or count of equivalent paths. Where two fragments meet, a constant is per site, and is to be multiplied by both coverages. The adsorbate's atoms vibrate harmonically on a rigid slab, with imaginary modes and those under 50 cm⁻¹ raised to that, which understates the entropy of what is loosely bound. They leave out the layer's own vibrations and the entropy of its arrangements.", "°C": [200, 300, 400], "forward": {"rev-vdW-DF2_zero_point_change_to_the_top_eV": -0.08, "rev-vdW-DF2_prefactor_over_the_top_at_300_°C_per_s": "1.9e+11", "log10_rate_constant_per_s": {"rev-vdW-DF2": [4.8, 5.9, 6.7], "r²SCAN+rVV10": [5.8, 6.8, 7.4], "optB88-vdW": [4.0, 5.3, 6.2], "RPBE": [1.8, 3.4, 4.6], "range": [4.0, 3.4, 2.8], "range_without_RPBE": [1.8, 1.5, 1.2]}}, "backward": {"rev-vdW-DF2_zero_point_change_to_the_top_eV": -0.01, "rev-vdW-DF2_prefactor_over_the_top_at_300_°C_per_s": "3.2e+12", "log10_rate_constant_per_s": {"rev-vdW-DF2": [-0.3, 2.0, 3.5], "r²SCAN+rVV10": [-1.7, 0.8, 2.5], "optB88-vdW": [-0.4, 1.9, 3.5], "RPBE": [3.6, 5.2, 6.3], "range": [5.3, 4.4, 3.8], "range_without_RPBE": [1.4, 1.2, 1.0]}}, "from_the_gas": {"about": "Of an ideal gas that is trapped at every collision, and then either leaves or takes this step, on 15 sites a nm². It assumes a free way to where the path begins, which may be a ready hole in the layer, so the real chance may be orders of magnitude lower.", "collisions_per_site_and_s_at_10_Pa": [12000.0, 11000.0, 10000.0], "log10_chance_per_collision_if_the_way_in_is_free": {"rev-vdW-DF2": [-1.9, -2.2, -2.4], "r²SCAN+rVV10": [-0.3, -0.8, -1.1], "optB88-vdW": [-1.5, -1.9, -2.1], "RPBE": [-10.3, -9.2, -8.3], "range": [10.0, 8.4, 7.2], "range_without_RPBE": [1.6, 1.4, 1.3]}}}, "in_rev-vdW-DF2": {"apart": {"HCOOH*": "no bond to the slab", "H*": "H to 1 Ir", "COOH*": "C to 1 Ir"}, "along_the_path": {"before": {"eV_against_the_top_on_the_structures_mesh": -0.67, "parting_C2–H3_Å": 1.12, "bonded": "no bond to the slab"}, "top": {"eV_against_the_top_on_the_structures_mesh": 0.0, "parting_C2–H3_Å": 1.27, "bonded": "C to 1 Ir; H to 1 Ir"}, "after": {"eV_against_the_top_on_the_structures_mesh": -0.81, "parting_C2–H3_Å": 2.29, "bonded": "C to 1 Ir; H to 2 Ir"}}, "at_the_top": {"bonds_to_the_slab_Å": {"C2–Ir(s)": [2.41], "H3–Ir(s)": [1.74]}, "own_bonds_Å": {"O1–C2": 1.21, "C2–H3": 1.27, "C2–O4": 1.34, "O4–H5": 1.01}, "bader_charge_e": -0.15, "bader_charges_e": {"O1": -1.13, "C2": 1.48, "H3": 0.04, "O4": -1.09, "H5": 0.54}, "work_function_eV": {"the_layer_alone": 3.1, "with_it": 3.3}, "wavenumbers_cm-1": "213i 69 86 122 243 347 583 621 864 1016 1227 1310 1574 1706 2991", "to_the_nearest_spectators_Å": ["O1–H(l) 2.40", "O1–H(l) 2.51", "H3–N(l) 2.54"], "structure_Å": "O1 0.00 0.00 3.05; C2 1.01 0.11 2.38; H3 1.35 -0.89 1.68; O4 2.05 0.87 2.78; H5 2.68 0.93 2.00; Ir(s) 1.20 -0.36 0.03; H(l) -1.43 -1.92 3.17; H(l) -2.50 0.24 3.06; N(l) 2.62 -3.06 2.07"}}, "notes": ["HCOOH* is bound differently on the clean face (O to 1 Ir), so the two faces' values are of unlike states.", "Some of the clean face's values are from a cell of another width."], "doubts": ["The barrier to getting through the layer from the gas has no estimate here, and may be what limits this step."], "run_times": ["a search for a fragment's layers with the learned potential PET-MAD (270 atoms): 10,262 s on 16 vCPUs (AMD EPYC).", "anneals by molecular dynamics, and relaxations with a learned potential, and not DFT (210 atoms): 48 s on one shared H100.", "relaxations with a learned potential, and not DFT (210 atoms): 1 s on one shared H100.", "rev-vdW-DF2 relaxation of a slab in our DFT code, 4 runs (210 atoms): 426 to 557 s each on 16 vCPUs (AMD EPYC).", "rev-vdW-DF2 single point on a slab in our DFT code, with a search for lower electronic states, 2 runs (210 to 215 atoms): 1,086 to 1,192 s each on 32 vCPUs (Intel Xeon).", "a search for a fragment's poses with the learned potential PET-MAD (155 atoms): 1,364 s on 16 vCPUs (AMD EPYC).", "a search for a step's saddles with the learned potential PET-MAD, 2 runs (155 to 215 atoms): 1,966 to 3,705 s each on 16 vCPUs (Intel Xeon).", "a search for a fragment's poses among spectators with the learned potential PET-MAD (215 atoms): 1,795 s on 16 vCPUs (AMD EPYC).", "rev-vdW-DF2 search for a saddle and its ends in our DFT code, with the learned potential PET-MAD choosing the steps (215 atoms): 12,199 s on 16 vCPUs (Intel Xeon).", "r²SCAN+rVV10 single point on a slab in our DFT code, with a search for lower electronic states, 2 runs (210 to 215 atoms): 486 to 612 s each on 32 vCPUs (AMD EPYC, Intel Xeon).", "optB88-vdW single point on a slab in our DFT code, with a search for lower electronic states, 2 runs (210 to 215 atoms): 147 to 194 s each on 32 vCPUs (AMD EPYC, Intel Xeon).", "RPBE single point on a slab in our DFT code, with a search for lower electronic states, 2 runs (210 to 215 atoms): 151 to 217 s each on 32 vCPUs (Intel Xeon).", "rev-vdW-DF2 single point on a slab in our DFT code, with a search for lower electronic states (210 atoms): 254 s on 16 vCPUs (Intel Xeon).", "rev-vdW-DF2 force constants of an adsorbate by finite differences in our DFT code (215 atoms): 3,483 s on 16 vCPUs (Intel Xeon)."]}